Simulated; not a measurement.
{"formula": "ZrAg2Zn3", "space_group": "P4/mmm", "property": "electric field gradients and quadrupole couplings", "method": {"name": "r²SCAN", "program": "dft", "known_error": "In our tests on 74 crystals, 83 quadrupole couplings of various elements lay typically 10% from the measured ones, and within 25% four times in five, though small ones can be far off."}, "notes": ["The gradients are for atoms at rest. Vzz is the tensor's principal value of largest size. A coupling is the size of eQVzz/h, for the isotope's tabulated quadrupole moment Q (Stone, IAEA, INDC(NDS)-0833, 2021). A site's number counts its element's sites in the structure's order."], "caution": "Some of these results are doubtful; see the notes after them.", "values": {"sites": {"Zr": {"Vzz_1e21_V_per_m2": 3.71, "asymmetry": 0.0, "isotope": "91Zr", "quadrupole_coupling_size_MHz": 15.8, "highest_NQR_line_MHz": 4.73}, "Ag": {"Vzz_1e21_V_per_m2": -0.49, "asymmetry": 0.0}, "Zn1": {"Vzz_1e21_V_per_m2": -0.41, "asymmetry": 0.0, "Vzz_axis": "along c", "isotope": "67Zn", "quadrupole_coupling_size_MHz": 1.21, "highest_NQR_line_MHz": 0.362}, "Zn2": {"Vzz_1e21_V_per_m2": -1.41, "asymmetry": 0.0, "Vzz_axis": "along c", "isotope": "67Zn", "quadrupole_coupling_size_MHz": 4.15, "highest_NQR_line_MHz": 1.24}}}, "structure": {"cell": {"a": 3.075, "c": 10.437}, "sites": [["Zr", "1a", 0, 0, 0], ["Ag", "2g", 0, 0, 0.3415], ["Zn", "1d", 0.5, 0.5, 0.5], ["Zn", "2h", 0.5, 0.5, 0.1851]], "relaxed_in": "r²SCAN", "starting_structure": "a calculated one from the Alexandria database"}, "ground_state": {"method": "r²SCAN", "program": "dft", "energy_above_hull_meV_per_atom": 79, "magnetic_order": "none"}, "notes_on_the_results": {"notes": ["At Zn1, a coarser mesh of k-points changes the gradient by 17%.", "At Zr and Ag, a coarser mesh of k-points may change the gradient by up to a quarter, or by 0.04 × 10²¹ V/m² where it is small."]}, "run_times": {"this_property": ["r²SCAN single point with electric field gradients (6 atoms, 3,920 k-points): 12 s on 16 vCPUs (Intel Xeon).", "r²SCAN single point with electric field gradients (6 atoms, 1,800 k-points): 22 s on 4 vCPUs (Intel Xeon).", "Together these used 4.7 vCPU-minutes."]}}